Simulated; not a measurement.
{"material": "amorphous SiO₂/largely crystalline HfO₂ with an oxide layer of 75% Tb and 25% Ti", "family": "dipole layers between amorphous silica and largely crystalline hafnia", "design": {"dopant": "Ti", "codopant": "Tb", "share": 75}, "added_cations_1e14_per_cm2": {"Tb": 5.44, "Ti": 1.81}, "method": "Learned potentials made this structure. NEP89 quenched the two films, and PET-MAD relaxed them, and then, with every mass set to 25 u, melted the middle of the stack at 5000 K, held it at 3200 K for 4.5 ps, cooled it to 1400 K in 9 ps and then to 100 K, and relaxed it. r²SCAN in our DFT code at 500 eV (PAW, Γ point, dipole correction) then relaxed it for up to 12 steps, towards 0.12 eV/Å. Atoms tagged 0 stayed where the potentials put them, and those tagged 2 moved as one body. The undoped stacks' and crystalline oxides' values were calculated beforehand in our DFT code, with the same PAW files. A threshold shift is the vacuum step of a blank, which is the same stack with a layer of HfO₂, less this stack's. The learned potential is poor for open 4f shells, so it melted Y in place of Tb, and only the DFT relaxation tells the two apart. There Tb is trivalent, with its 4f electrons held in the core, so their levels are left out of the gap.", "check_against_measurements": "This method missed its check: for six elements, differences between mean shifts were 0.32 V off, where 0.25 was allowed and predicting no change gives 0.44. That supports a large change's direction, and not its size. The other quantities are unchecked. No measured shift was compared for Tb. Measured with Ti alone, in other stacks: about +0.25 V for 1 nm of its oxide (Maeng et al., Applied Physics Letters 96, 082905, 2010).", "limits": "There is no silicon channel, gate metal or fixed charge, and the layer was put at the interface by hand. The potentials have no explicit long-range electrostatics. PET-MAD's energies favour large dipoles more than r²SCAN's do, so it probably exaggerates differences between layers. The slab's free faces can set its gap. The melt's height is fixed by an assumed volume for each oxide, which the added thickness mostly repeats.", "note": "This is one small glass. Its step scatters from glass to glass by 0.6 to 1.2 V, depending on the layer, so only the mean of many is a prediction. A state's shares are as our DFT code divides it among the atoms, and another division would give other shares.", "caution": "Some of these results are doubtful; see the notes after them.", "zero_of_the_shifts": "The blank only adds HfO₂ to HfO₂, which should shift nothing, yet its vacuum step lies 0.26 ± 0.05 V from that of the stack with no layer, for an unknown cause. So the zero of these shifts is unsure by about that much, and those from the blank were mostly more negative than the measured ones. This layer's mean shift is negative from the blank and positive from the stack with no layer, so the calculation doesn't show which way it moves a threshold.", "threshold_shift_of_all_cells_V": {"mean": -0.257, "standard_error": 0.068, "cells": 128, "mean_from_the_stack_with_no_layer": 0.008}, "r2SCAN": {"vacuum_step_hafnia_less_silica_eV": -0.72, "slab_gap_eV": 4.041, "highest_filled_state_shares": {"Si": 0.0, "O": 0.93, "Hf": 0.02, "Tb": 0.02, "Ti": 0.03}, "lowest_empty_state_shares": {"Si": 0.0, "O": 0.26, "Hf": 0.09, "Tb": 0.02, "Ti": 0.64}, "threshold_shift_V": -0.824, "largest_force_left_eV_per_angstrom": 0.118, "dopants": {"Tb": {"effective_coordination_number": 5.33, "oxygen_bond_angstrom": 2.282, "share_of_its_oxygens_on_Si": 0.23, "share_of_its_oxygens_on_Hf": 0.55}, "Ti": {"effective_coordination_number": 3.88, "oxygen_bond_angstrom": 1.849, "share_of_its_oxygens_on_Si": 0.0, "share_of_its_oxygens_on_Hf": 0.5}}, "Si_O_Si_bridges": 46, "oxygens_on_one_Si": 4, "O_O_bonds": 0}, "structure_from_the_learned_potentials": {"cell_angstrom": [10.5, 10.5, 29.0], "elements": "Si O Si Si Si O O O O Si O O Si O O O O O Si O O Si O O Si Si O Si O Si O O O O Si O O Si O Si O O O Si Si O Si Si Si O Si O O O Si O O O O O O O O Si O O O O O Si O O Hf O Hf O O O O O O Hf O O O Hf Hf O Hf O O Hf Hf Hf O O Hf O Hf O O Hf Hf Hf O Hf O O O Hf O O Hf Hf Hf O O O O O O Hf O O Hf O O O O O O O O O O Hf O O Hf Hf O O O O Tb O Tb O O O Tb Tb O O O Tb O Tb O Ti O O O O Ti", "tags": "000010011100010000011100110110011101101110000110110000111001101111001000221212122212212122222111211121122122221122122121122111222221111112111111111111111111111111111", "positions_angstrom": [[8.664, 9.329, 6.147], [10.185, 8.838, 6.086], [7.684, 6.596, 6.0], [7.259, 2.282, 8.426], [7.77, 8.602, 11.606], [2.057, 10.131, 6.068], [5.978, 1.662, 7.632], [2.34, 5.886, 11.127], [6.286, 8.896, 12.221], [2.807, 2.355, 9.012], [9.453, 3.037, 5.153], [3.985, 9.291, 7.543], [4.941, 5.082, 6.173], [10.15, 10.268, 9.674], [10.035, 4.465, 7.402], [1.264, 8.725, 8.131], [8.048, 9.364, 7.667], [1.68, 3.224, 8.199], [7.469, 8.053, 8.466], [2.014, 9.676, 10.526], [3.525, 7.356, 9.331], [2.544, 0.416, 11.416], [6.226, 5.941, 5.657], [8.746, 0.332, 5.536], [5.215, 4.398, 9.124], [3.754, 6.494, 10.691], [8.416, 2.32, 7.31], [9.102, 0.655, 10.602], [4.124, 3.228, 9.222], [5.539, 1.998, 6.086], [4.389, 0.881, 5.816], [0.398, 7.974, 13.793], [2.56, 1.753, 10.515], [8.004, 1.456, 9.671], [3.386, 0.126, 6.857], [1.667, 0.783, 12.72], [0.367, 5.03, 9.772], [2.026, 5.938, 6.02], [0.401, 7.671, 10.321], [4.816, 9.058, 11.629], [6.691, 3.69, 9.068], [6.88, 1.986, 5.163], [7.811, 8.13, 5.398], [4.512, 8.522, 8.844], [0.859, 4.606, 8.316], [9.891, 1.582, 11.706], [0.168, 1.418, 13.168], [1.22, 8.806, 6.51], [0.754, 6.166, 10.852], [4.26, 3.952, 15.069], [9.922, 4.499, 5.773], [8.8, 5.603, 5.378], [1.813, 5.718, 7.621], [5.887, 7.891, 8.325], [9.796, 6.889, 13.318], [0.371, 2.813, 13.985], [8.39, 10.076, 11.555], [4.932, 5.23, 7.776], [3.539, 5.602, 5.554], [4.17, 7.578, 11.828], [3.83, 10.221, 12.247], [0.9, 5.006, 5.257], [4.879, 9.509, 10.07], [0.786, 9.09, 9.629], [7.803, 8.035, 10.06], [8.485, 7.596, 12.633], [4.967, 3.49, 5.862], [1.839, 7.519, 5.767], [1.225, 9.023, 16.372], [8.409, 1.913, 5.739], [7.998, 6.759, 7.614], [3.024, 1.074, 8.101], [6.18, 5.238, 22.321], [7.291, 3.488, 22.031], [4.55, 0.034, 19.742], [10.013, 10.485, 21.833], [8.345, 7.116, 18.151], [7.622, 1.739, 23.845], [6.145, 5.402, 16.515], [4.813, 1.735, 23.797], [10.012, 3.481, 21.829], [3.515, 10.485, 23.42], [3.258, 0.069, 17.967], [2.043, 10.484, 22.028], [7.293, 10.49, 22.031], [1.843, 8.732, 18.399], [0.928, 1.735, 22.31], [0.709, 3.488, 18.518], [0.93, 8.735, 22.313], [2.371, 8.736, 23.843], [2.37, 1.738, 23.836], [8.768, 3.485, 23.418], [0.93, 5.234, 22.311], [9.634, 3.621, 19.686], [5.696, 1.676, 16.366], [5.912, 10.362, 18.168], [6.18, 8.739, 22.319], [5.781, 7.236, 18.212], [9.766, 6.982, 19.719], [8.559, 5.309, 20.023], [4.764, 10.488, 21.837], [4.451, 6.978, 19.715], [1.908, 5.126, 18.414], [8.767, 10.487, 23.42], [7.624, 5.236, 23.847], [1.846, 1.776, 18.562], [10.065, 1.736, 23.789], [4.814, 5.237, 23.796], [2.042, 6.985, 22.029], [6.177, 1.738, 22.32], [8.538, 1.827, 16.487], [3.145, 6.962, 17.898], [3.516, 6.984, 23.421], [3.513, 3.485, 23.42], [9.692, 0.048, 19.789], [10.01, 6.984, 21.829], [4.814, 8.735, 23.793], [3.408, 5.201, 19.822], [2.371, 5.235, 23.842], [3.385, 1.722, 19.97], [5.895, 1.685, 20.124], [8.77, 6.986, 23.421], [7.624, 8.742, 23.846], [0.584, 1.676, 20.241], [4.632, 3.414, 19.632], [3.234, 0.766, 15.223], [4.762, 6.986, 21.836], [10.066, 5.233, 23.786], [4.762, 3.485, 21.838], [2.043, 3.487, 22.024], [10.066, 8.73, 23.789], [4.856, 9.094, 15.829], [0.66, 8.655, 20.128], [5.888, 8.775, 20.247], [3.223, 3.375, 18.031], [7.198, 8.719, 18.681], [0.644, 5.35, 20.148], [7.292, 6.989, 22.036], [7.195, 1.558, 17.921], [7.149, 5.381, 18.336], [3.373, 8.748, 19.799], [8.61, 8.763, 20.124], [5.892, 5.265, 20.061], [0.634, 6.965, 18.12], [0.885, 6.841, 15.759], [7.211, 3.625, 14.801], [4.544, 6.96, 16.126], [0.644, 10.478, 18.415], [10.405, 5.896, 12.171], [1.514, 4.859, 16.358], [9.18, 3.785, 15.545], [2.163, 9.381, 14.381], [2.836, 7.353, 14.886], [1.123, 1.783, 16.635], [8.477, 10.196, 17.997], [10.101, 0.281, 16.373], [4.924, 5.392, 10.396], [2.315, 3.011, 15.342], [10.262, 0.256, 14.205], [4.475, 0.228, 16.412], [9.572, 5.954, 14.644], [8.609, 1.836, 19.489], [8.735, 4.244, 17.732], [6.162, 3.418, 18.171], [5.809, 3.628, 15.862]]}, "structure_after_r2SCAN": {"cell_angstrom": [10.5, 10.5, 29.0], "elements": "Si O Si Si Si O O O O Si O O Si O O O O O Si O O Si O O Si Si O Si O Si O O O O Si O O Si O Si O O O Si Si O Si Si Si O Si O O O Si O O O O O O O O Si O O O O O Si O O Hf O Hf O O O O O O Hf O O O Hf Hf O Hf O O Hf Hf Hf O O Hf O Hf O O Hf Hf Hf O Hf O O O Hf O O Hf Hf Hf O O O O O O Hf O O Hf O O O O O O O O O O Hf O O Hf Hf O O O O Tb O Tb O O O Tb Tb O O O Tb O Tb O Ti O O O O Ti", "tags": "000010011100010000011100110110011101101110000110110000111001101111001000221212122212212122222111211121122122221122122121122111222221111112111111111111111111111111111", "positions_angstrom": [[8.664, 9.329, 6.147], [10.185, 8.838, 6.086], [7.684, 6.596, 6.0], [7.259, 2.282, 8.426], [7.68, 8.689, 11.574], [2.057, 10.131, 6.068], [5.978, 1.662, 7.632], [2.299, 5.973, 11.171], [6.233, 9.133, 12.18], [2.806, 2.359, 9.007], [9.453, 3.037, 5.153], [3.985, 9.291, 7.543], [4.941, 5.082, 6.173], [10.117, 10.288, 9.592], [10.035, 4.465, 7.402], [1.264, 8.725, 8.131], [8.048, 9.364, 7.667], [1.68, 3.224, 8.199], [7.469, 8.053, 8.466], [1.961, 9.707, 10.5], [3.518, 7.363, 9.333], [2.451, 0.453, 11.397], [6.226, 5.941, 5.657], [8.746, 0.332, 5.536], [5.208, 4.401, 9.13], [3.734, 6.518, 10.704], [8.416, 2.32, 7.31], [9.081, 0.661, 10.538], [4.13, 3.218, 9.2], [5.539, 1.998, 6.086], [4.389, 0.881, 5.816], [0.065, 8.105, 13.676], [2.534, 1.79, 10.509], [7.932, 1.406, 9.641], [3.386, 0.126, 6.857], [1.497, 0.794, 12.643], [0.383, 5.041, 9.772], [2.026, 5.938, 6.02], [0.348, 7.695, 10.29], [4.747, 9.145, 11.611], [6.691, 3.696, 9.061], [6.88, 1.986, 5.163], [7.811, 8.13, 5.398], [4.512, 8.522, 8.844], [0.859, 4.606, 8.316], [9.829, 1.698, 11.542], [0.03, 1.548, 13.037], [1.22, 8.806, 6.51], [0.714, 6.203, 10.846], [3.926, 4.358, 15.006], [9.922, 4.499, 5.773], [8.8, 5.603, 5.378], [1.813, 5.718, 7.621], [5.887, 7.891, 8.325], [9.564, 6.93, 13.209], [0.233, 2.96, 13.8], [8.463, 10.078, 11.547], [4.932, 5.23, 7.776], [3.539, 5.602, 5.554], [4.212, 7.619, 11.808], [3.722, 10.263, 12.239], [0.9, 5.006, 5.257], [4.816, 9.556, 10.044], [0.747, 9.108, 9.606], [7.752, 8.098, 10.049], [8.216, 7.553, 12.551], [4.967, 3.49, 5.862], [1.839, 7.519, 5.767], [0.859, 9.178, 16.237], [8.409, 1.913, 5.739], [7.998, 6.759, 7.614], [3.024, 1.074, 8.101], [5.623, 5.41, 22.16], [6.735, 3.66, 21.87], [4.049, 0.21, 19.58], [9.456, 10.658, 21.672], [7.865, 7.278, 18.013], [7.066, 1.911, 23.684], [5.872, 5.6, 16.344], [4.257, 1.908, 23.636], [9.455, 3.653, 21.668], [2.959, 10.657, 23.259], [2.792, 0.263, 17.812], [1.487, 10.657, 21.867], [6.736, 10.662, 21.87], [1.356, 8.887, 18.264], [0.371, 1.907, 22.149], [0.241, 3.64, 18.421], [0.373, 8.907, 22.152], [1.815, 8.908, 23.682], [1.814, 1.91, 23.675], [8.211, 3.657, 23.257], [0.373, 5.406, 22.15], [9.13, 3.769, 19.543], [5.259, 1.864, 16.181], [5.418, 10.518, 17.974], [5.624, 8.912, 22.158], [5.292, 7.384, 18.051], [9.257, 7.148, 19.575], [8.045, 5.469, 19.892], [4.207, 10.66, 21.676], [3.949, 7.131, 19.547], [1.393, 5.286, 18.292], [8.21, 10.66, 23.259], [7.068, 5.408, 23.686], [1.338, 1.928, 18.406], [9.509, 1.908, 23.628], [4.257, 5.409, 23.635], [1.485, 7.157, 21.868], [5.621, 1.911, 22.159], [8.1, 1.959, 16.342], [2.666, 7.093, 17.725], [2.96, 7.156, 23.26], [2.957, 3.657, 23.259], [9.19, 0.2, 19.624], [9.454, 7.156, 21.668], [4.257, 8.907, 23.632], [2.897, 5.348, 19.663], [1.814, 5.407, 23.681], [2.865, 1.897, 19.814], [5.372, 1.848, 19.943], [8.213, 7.158, 23.26], [7.067, 8.914, 23.686], [0.052, 1.821, 20.076], [4.124, 3.574, 19.454], [2.802, 1.026, 15.144], [4.206, 7.158, 21.675], [9.509, 5.406, 23.625], [4.206, 3.658, 21.677], [1.486, 3.659, 21.864], [9.509, 8.903, 23.628], [4.18, 9.253, 15.6], [0.128, 8.841, 19.968], [5.36, 8.946, 20.074], [2.744, 3.52, 17.827], [6.704, 8.876, 18.54], [0.115, 5.52, 19.997], [6.735, 7.161, 21.876], [6.731, 1.703, 17.746], [6.693, 5.534, 18.221], [2.865, 8.909, 19.63], [8.082, 8.928, 19.987], [5.37, 5.433, 19.897], [0.161, 7.132, 17.996], [0.496, 6.991, 15.655], [6.917, 3.797, 14.678], [4.13, 7.013, 15.96], [0.166, 10.632, 18.247], [10.29, 5.954, 12.115], [0.965, 4.963, 16.263], [8.931, 3.893, 15.498], [1.928, 9.476, 14.325], [2.421, 7.362, 14.723], [0.596, 2.002, 16.477], [7.99, 10.34, 17.842], [9.667, 0.403, 16.189], [4.88, 5.388, 10.4], [2.008, 3.236, 15.287], [9.98, 0.43, 14.042], [4.026, 0.412, 16.284], [9.275, 6.015, 14.52], [8.094, 1.99, 19.332], [8.291, 4.376, 17.625], [5.693, 3.592, 17.999], [5.497, 3.849, 15.706]]}, "notes_on_the_results": {"known_limit": "Where our DFT code holds a lanthanide's 4f shell in the core, it uses pslibrary's PAW files with an added f projector. That projector was set by agreement with VASP, so a repeat in VASP isn't wholly independent. "}, "run_times": ["melt and quench of 2 cells with the learned potential PET-MAD, 64 runs (165 atoms): 2,053 to 5,616 s each on 4 vCPUs (AMD EPYC, Intel Xeon).", "r²SCAN relaxation in our DFT code, 128 runs (165 atoms): 130 to 933 s each on 16 vCPUs (AMD EPYC, Intel Xeon).", "HSE06 single point in our DFT code, 4 runs (165 atoms): 661 to 766 s each on 16 vCPUs (AMD EPYC)."]}